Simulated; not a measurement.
{"property": "adsorption energy", "adsorbate": "PCl3", "adsorbate_name": "phosphorus trichloride", "adsorbate_formula": "Cl3P", "surface": "bare α-Al₂O₃(0001)", "series": ["Adsorption of the compounds MCl3 on bare α-Al₂O₃(0001), changing the central atom M", "Adsorption of PCl3 on bare oxides, changing the oxide", "Adsorption of PCl3 on α-Al₂O₃(0001), changing how the surface is ended"], "definition": "The energy of the slab with one adsorbate, less those of the relaxed clean slab and the free adsorbate, so that a negative one means binding. It has no zero-point, thermal or spin–orbit term.", "method": "Plane-wave PAW DFT, with a dipole correction and Gaussian smearing of 0.01 eV, extrapolated to none. r²SCAN+rVV10 relaxed the slabs at a cutoff of 570 eV with the Γ point. rev-vdW-DF2, RPBE-D3, HSE06-D3 and ωB97M-V are self-consistent single points on those structures, at 510 eV (570 for ωB97M-V). D3 is the dftd3 library's, with zero damping for RPBE and Becke–Johnson damping for HSE06. The free adsorbate is in a box, at Γ. The DFT code's cutoffs are the middle of a smooth edge, and its single points have its search for lower electronic states. The slab's runs have no spin, and that with the adsorbate was tested for a magnetic state.", "slab": "The slab was cut from the bulk crystal, with 4 Al–O₃–Al layers, of which the lowest is held. Its back is bare and relaxed. Its cell has 56 Al and 84 O, and one adsorbate on one side, which is 0.73 per nm².", "search": "The learned potential PET-MAD with D3 and another learned potential proposed poses from 208 starts and 48 further moves. DFT took a few steps in 14 trials, and went on to relax 9. The search was for the whole molecule, and didn't look for its reactions, whose products may lie much lower. Starts were put in contact, so a barrier may lie between the gas and a structure here.", "known_errors": "Against 25 measured energies of small molecules on bare MgO, TiO₂ and ZnO, r²SCAN+rVV10 passed our check. It missed them by 0.12 eV on average (20% of their mean), always binding too strongly, and changes between like cases by 0.08 eV (23%). The other methods' errors in the energies were 9% in rev-vdW-DF2, 17% in RPBE-D3, 24% in HSE06-D3 and 19% in ωB97M-V. None of those adsorbates had Cl or P, so this case counts as unchecked. In 76 adsorptions of molecules on silicon and, less often, its oxide and nitride, mostly weak ones, the mean differences from our values corrected to CCSD(T) were 8% (0.05 eV) for r²SCAN+rVV10, 10% for rev-vdW-DF2, 12% for ωB97M-V, 15% for RPBE-D3 and 17% for HSE06-D3. In 70 random cases, two searches that were at least as thorough as this one differed by over 0.05 eV in five (by up to 1.2 eV, or about 50%), and in a sixth only one of them found a minimum with the molecule whole. So a lower structure is missed in a few per cent or more. In 25 cases, 1.3 to 2 times the area moved the energy by 0.02 eV on average (1%), and 0.19 at most. In 27 cases on nine crystalline faces, a slab half as thick again moved it by 0.01 eV on average (1%) and 0.08 at most, but on rutile TiO₂(110) the thickness moved it by up to 0.3 eV (12%).", "adsorption_energy_eV": {"r²SCAN+rVV10": -0.82, "rev-vdW-DF2": -0.68, "RPBE-D3": -0.75, "HSE06-D3": -1.02, "ωB97M-V": -0.76}, "agreement": "The 5 functionals agree on the sign. They span 0.34 eV, or 41% of r²SCAN+rVV10's value.", "lower_product_from_another_start": {"about": "So in r²SCAN+rVV10 the whole adsorbate is at best metastable. The barrier to this wasn't calculated and may be high, and other products may lie lower.", "binding": "It is split into P (bonded to the surface's O) and 3 × Cl (bonded to the surface's Al). Within the adsorbate 3 P–Cl bonds opened.", "energy_from_the_same_zero_eV": {"r²SCAN+rVV10": -4.76, "rev-vdW-DF2": -4.49, "RPBE-D3": -4.57, "HSE06-D3": -4.93, "ωB97M-V": -4.96}}, "log10_of_the_desorption_rate_per_s": {"about": "Only an estimate, which takes the binding energy for the barrier. Its prefactor of 1e16 per second is assumed, and could be off by two or three powers of ten. Each 0.1 eV of error in the energy is about another, and r²SCAN+rVV10 mostly binds too strongly, so the true rate is probably higher, and may lie outside the range. A reaction may come first.", "150 °C": {"r²SCAN+rVV10": 6, "range_over_the_functionals": [4, 8]}, "300 °C": {"r²SCAN+rVV10": 9, "range_over_the_functionals": [7, 10]}}, "in_r²SCAN+rVV10": {"geometry": {"about": "A bond here is a distance within 0.4 Å of the sum of two covalent radii, or 0.3 Å with H.", "binding": "Its P is bonded to 1 Al of the surface.", "bonds_to_the_surface": {"adsorbate P (which had bonds to 3 Cl) to surface Al (which had bonds to 3 O)": {"ang": [2.5], "bond_index_ICOBI": [0.45]}}, "height_of_its_lowest_P_over_the_outermost_Al_and_O_ang": 2.77, "its_most_changed_bonds_free_and_adsorbed_ang": {"P–Cl": [[2.055, 2.014], [2.055, 2.015], [2.056, 2.02]]}, "angles_free_and_adsorbed_deg": {"at its bonded P": [[100.6, 100.6, 100.7], [103.7, 103.8, 103.9]]}, "largest_move_in_the_slab_but_for_H_ang": {"Al": 0.19}, "shortest_distance_to_its_periodic_images_ang": 9.46}, "parts_of_the_energy_eV": {"straining_the_slab": 0.1, "straining_the_adsorbate": 0.08, "joining_the_two_in_those_shapes": -1.0}, "rVV10's_term_within_the_whole_eV": -0.28, "bader_charges_e": {"net_on_the_adsorbate's_atoms": 0.0, "at_its_closest_bonds_before_and_after": {"adsorbate P (which had bonds to 3 Cl)": [1.64, 1.66], "surface Al (which had bonds to 3 O)": [2.55, 2.54]}}, "dipole_of_the_free_adsorbate_debye": 0.48, "shift_of_the_vacuum_level_on_adsorption_eV": -0.41, "vibrations": {"about": "Harmonic and unscaled. The slab is fixed but for atoms bonded to the adsorbate (unless 6.5 or more times as heavy as their partner), so some modes are partly the slab's. The zero-point change is with all of it fixed. The adsorbed list has only modes with over 12% of their kinetic energy on the adsorbate, so it may lack the Al–P stretching against the surface, in which mostly the slab's lighter atom moves. Modes against the surface are rough, and those under 100 cm⁻¹ aren't listed.", "free_per_cm": [505, 486, 486, 255, 183, 183], "adsorbed_per_cm": [552, 538, 534, 337, 265, 195, 193], "change_of_zero_point_energy_on_adsorption_eV": 0.03}, "structure": {"about": "In Å, from the slab's nearest atom, with z along the outward normal.", "cell_ang": [[12.576, 0.0, 0.0], [-6.288, 10.891, 0.0], [0.0, 0.0, 28.0]], "adsorbate": ["P -0.02 0.30 2.48", "Cl -1.45 1.59 3.09", "Cl 1.68 1.09 3.20", "Cl -0.32 -1.33 3.63"], "nearest_atoms_of_the_slab": ["Al 0.00 0.00 0.00", "O -0.27 1.65 -0.35", "O 1.56 -0.59 -0.34", "O -1.29 -1.06 -0.34", "O 2.29 2.04 -0.32", "O -2.91 0.97 -0.32", "O -2.19 3.59 -0.33", "Al -1.79 2.07 -1.20", "O 0.62 -3.00 -0.32", "Al 3.59 3.11 -0.22"]}}, "orbital_levels_from_the_vacuum_eV": {"about": "A thin slab's edges differ from a thick crystal's, and may be those of either face. An empty level within 1.2 eV of the vacuum is left out.", "r²SCAN+rVV10": {"clean_slab_over_the_whole_zone": {"highest_filled": -6.63, "lowest_empty": -1.29}, "free_adsorbate": {"highest_filled": -7.31, "lowest_empty": -2.1}, "with_the_adsorbate_on_the_mesh": {"highest_filled": -6.23, "lowest_empty": -2.5, "shares_of_those_on_the_adsorbate": [0.0, 0.93]}}, "HSE06": {"clean_slab_over_the_whole_zone": {"highest_filled": -7.37}, "free_adsorbate": {"highest_filled": -7.86, "lowest_empty": -1.83}, "with_the_adsorbate_on_the_mesh": {"highest_filled": -6.95, "lowest_empty": -2.17, "shares_of_those_on_the_adsorbate": [0.0, 0.92]}}}, "runs_below": "They are those on the slab with its adsorbate, and any that ran out of memory. The references' had like inputs, and are left out with their warnings. The first steps were stopped after six on purpose, which the DFT code can call a failure.", "run_times": ["relaxations with a learned potential, and not DFT (144 atoms): 26 s on one shared H100.", "search for poses with the learned potential PET-MAD-S 1.6.0 and D3 (144 atoms): 875 s on 16 vCPUs (Intel Xeon).", "r²SCAN+rVV10 first steps from several poses in the DFT code, 4 runs (144 atoms): 119 to 338 s each on 8 vCPUs (AMD EPYC, Intel Xeon).", "r²SCAN+rVV10 relaxation, 9 runs (144 atoms): 25 to 240 s each on 8 vCPUs (AMD EPYC, Intel Xeon).", "r²SCAN+rVV10 forces at displaced structures, for vibrations, in the DFT code (144 atoms): 646 s on 8 vCPUs (AMD EPYC).", "r²SCAN+rVV10 single point, 3 runs (144 atoms): 76 to 137 s each on 8 vCPUs (AMD EPYC).", "rev-vdW-DF2 and RPBE single points, 2 runs (144 atoms): 32 to 46 s each on 8 vCPUs (AMD EPYC).", "HSE06 single point, 2 runs (144 atoms): 11 to 12 s each on one H200.", "ωB97M-V single point, 2 runs (144 atoms): 17 s each on one H200."]}